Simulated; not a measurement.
{"reaction": "[Ag(H₂O)₄]⁺ + NO₃⁻ ⇌ [Ag(NO₃)(H₂O)₃] + H₂O", "what": "Binding of NO₃⁻, to give Ag(I) with 1 × nitrate, at a net charge of 0", "ligand": {"name": "nitrate", "as_a_neutral_molecule": "HNO₃", "SMILES_without_its_movable_protons,_and_with_its_donors_numbered": "[O-:1][N+]([O-:2])=[O:3]"}, "about": "An equilibrium in water at 25 °C and infinite dilution, of the sort that decides what wet etches, cleans and polishes dissolve and keep in solution. A complex here has one central atom, and is given in its lowest form found, with whatever number of bound waters that has. Ions and ligands are crossed to fill series, so many of these species would really precipitate, polymerise or react further, or form too slowly to be seen, and none of that is considered.", "series": ["Binding of NO₃⁻, to give M(I) with 1 × nitrate, at a net charge of 0", "Binding of L, with a charge of −1, to give Ag(I) with 1 × L, at a net charge of 0", "Binding of NO₃⁻, to give Ag(I) with n × nitrate, at a net charge of +1 − n"], "method": {"solvent": "There are two models of the water, both inside a continuum. The fuller one gives each solute 12 explicit outer waters, beyond any that are bound to its centre. The other has no outer waters. The continuum has no hydrogen bonds, and hydrates small or highly charged ions too weakly, so without outer waters a reaction that neutralises charge is often too favourable by many powers of ten.", "structures": "The learned potential OrbMol-v2, with a cheap continuum and corrections from DFT, searched the number of bound waters, the donors, the protons' places, the shape and the conformation. The lowest forms were then relaxed in B3LYP-D4 by PySCF, in C-PCM water with SMD's radii, with def2-SVP on H to F, def2-TZVP on heavier atoms (less the main groups' f functions), and diffuse functions on N, chalcogens and halogens. They were ranked by their free energy in ωB97M-V, the main method, less 8 kJ/mol for each bound water, which is our estimate of its gain from outer waters. The lowest was given outer waters, as were any close second and any likely form with one or two more bound waters, which may last only among outer ones. The lowest of those was then taken, by that method and the potential's vibrations, or by DFT's own where those were in doubt. It's used in every method. The model with no outer waters uses the form from which that cluster was begun, which needn't be its own lowest. Except under its clusters, a species is described below as it is with no outer waters.", "outer_waters": "The learned potential searched about 250 arrangements of the outer waters on that form, and B3LYP-D4 relaxed the whole of the likeliest cluster in which the solute keeps its protons and ligands. Its vibrations are from one-sided differences of DFT's forces, less the potential's estimate of their anharmonic error. A solute X has the chemical potential of X(H₂O)₁₂, less that of (H₂O)₁₂ at a twelfth of the liquid's concentration. One minimum so stands for the liquid's many arrangements. Bound waters may come off as it relaxes, which leaves more than 12 outer ones, and those further ones are subtracted at water's own chemical potential. The solute's conformation isn't searched again among the waters, so it may keep an inner hydrogen bond that they would really open. A free ligand, or an ion with only water's ligands, usually has the mean of two or three independent searches. Any CCSD(T) value with outer waters is ωB97M-V's, plus what CCSD(T) changes in the reaction without them, in which each proton is for this counted as H₃O⁺ less H₂O. There is none if a species has another form among the waters.", "free_energies": "All methods share the terms for nuclear motion: a rigid rotor with B3LYP-D4's unscaled harmonic vibrations, from differences of its forces, with Grimme's free-rotor entropy for modes under about 100 cm⁻¹. Small imaginary wavenumbers, which waters' nearly free turns often give, count as real. The terms include the spin's multiplicity and the symmetry number, which for a complex and its clusters is that of its donors on the nearest ideal polyhedron, halved if it's chiral and its ligand isn't. A linear complex has the whole molecule's, if that is larger. Other forms, conformers and orbital degeneracy aren't counted. Solutes are at 1 mol/L, and water is the pure liquid.", "energies": "Final energies are single points by PySCF, in the def2-TZVPD basis with density fitting, in SMD's continuum of water at 25 °C, with SMD18's radii for Br and I and at least 2 Å for each metal. Elements past Kr have def2's scalar-relativistic core potentials, and there is no other relativity, no spin–orbit coupling and no counterpoise correction. The second continuum is C-PCM, with 1.2 times the van der Waals radii (1.32 Å for H, and at least 2.4 Å for metals) and no surface tensions. The values in a vacuum are on the same structures. There most ions with two or more negative charges don't bind their last electrons, which only the basis holds in. CCSD(T) is a composite estimate of its basis limit in a vacuum, with ωB97M-V's solvation energy added: Hartree–Fock in quadruple zeta, MP2's correlation extrapolated from triple and quadruple zeta (both by PySCF), and Psi4's DLPNO-CCSD(T) less its local MP2 in triple zeta, with its normal cut-offs, but for a tight one on pairs and looser ones on triples. The bases are jun-cc-pV(n+d)Z for H, B to F and Al to Cl, cc-pwCVnZ for the d block, and aug-cc-pwCVnZ less its highest diffuse shell for the heavier p block, with core potentials from Cu on. The d block's outer cores and the heavier p block's d shells are correlated, and other cores are frozen. On 14 small reactions of ours, the local approximation was 0.014 eV (0.6% of their mean size) from canonical CCSD(T) on average, and at most 0.04 eV (3%), and bound every complex a little too weakly.", "water": "With outer waters, a water molecule's chemical potential is the step from (H₂O)₁₂ to (H₂O)₁₃, by the means of about 16 searches of each. Without them, it's that of one molecule in the continuum, at 55.34 mol/L.", "properties": "Charges, spins and Wiberg's bond orders are of ωB97M-V's orbitals in SMD, in intrinsic atomic orbitals that are built on the free atoms' Hartree–Fock orbitals. The frontier levels are that calculation's too, where the lowest empty one is often a diffuse state, and the dipole is about the centre of mass.", "tests": "Of 464 species that were searched again with twice the starts, 13 came out over 14 kJ/mol lower with outer waters, which is 2.5 powers of ten in a constant, and 13 as much higher. The largest fall was 25 kJ/mol. Of 925 searches of outer waters on ions that had several, 1 ended over 25 kJ/mol above their middle one, or the lower of two. Such a stray is left out, but wouldn't be noticed in a complex with a ligand, which nearly always has only one. In 189 reactions with no outer waters, ωB97M-V/def2-QZVPPD was 2.9 kJ/mol from the main method on average (4.2% of their free energies' mean size). In 189 reactions with no outer waters, ωB97M-V by Psi4 was 0.9 kJ/mol from the main method on average (1.3% of their free energies' mean size).", "runs": "The runs below include those on rival forms, whose warnings needn't apply to the forms that are used."}, "doubts": ["Some of these results are doubtful; see the notes after them."], "results": [{"model": "with 12 outer waters", "equation": "[Ag(H₂O)₄]⁺ + NO₃⁻ ⇌ [Ag(NO₃)(H₂O)₃] + H₂O", "known_error": "Against 553 binding constants that were measured, or follow from measured constants, ωB97M-V's values with 12 outer waters were 2.5 powers of ten off on average (50% of their mean size), with a mean error of +1.8. The other methods' average misses were: PBE0-D3(BJ) 3.3, r²SCAN-D4 2.9, CCSD(T) 2.5 (on 131). Between like-charged cases that differ only in the ion or the ligand, the 2741 changes were off by 67% of their measured mean size, and 92% of the 1754 of a power of ten or more had the right sign. Within one oxidation state, the 2708 changes were off by 67% of their measured mean size, and 92% of the 1736 of a power of ten or more had the right sign. The check of ωB97M-V, whose marks were 2 powers of ten, 50% and 85%, was missed. For the 270 with a ligand that we class, like this one, as binding by one donor, the mean error was +0.3, with a standard deviation of 1.9. For the 47 with this case's charges, the mean error was +0.0, with a standard deviation of 2.1. For the 23 with this ion, the mean error was +0.3, with a standard deviation of 2.7. For the 27 with this ligand, the mean error was +0.6, with a standard deviation of 1.5.", "scatter": "Independent searches of one solute's outer waters scatter by about 6 kJ/mol, which here is a standard deviation of about 1.4 in the value.", "log₁₀ K of binding": {"ωB97M-V": -0.8, "PBE0-D3(BJ)": -0.2, "r²SCAN-D4": -0.6}, "agreement": "The 3 methods agree in sign, and span 0.6. They share the structures and the model of the water, whose errors aren't in that spread."}, {"model": "with no outer waters", "equation": "[Ag(H₂O)₅]⁺ + NO₃⁻ ⇌ [Ag(NO₃)(H₂O)₃] + 2 H₂O", "known_error": "Against 553 binding constants that were measured, or follow from measured constants, ωB97M-V's values with no outer waters were 9.3 powers of ten off on average (185% of their mean size), with a mean error of +9.3. The other methods' average misses were: PBE0-D3(BJ) 10.0, r²SCAN-D4 10.1, LC-ωPBE-D3(BJ) 10.4, CCSD(T) 9.1 (on 188). Between like-charged cases that differ only in the ion or the ligand, the 2741 changes were off by 121% of their measured mean size, and 93% of the 1754 of a power of ten or more had the right sign. Within one oxidation state, the 2708 changes were off by 120% of their measured mean size, and 93% of the 1736 of a power of ten or more had the right sign. The check of ωB97M-V, whose marks were 2 powers of ten, 50% and 85%, was missed. For the 270 with a ligand that we class, like this one, as binding by one donor, the mean error was +6.9, with a standard deviation of 5.1. For the 47 with this case's charges, the mean error was +7.4, with a standard deviation of 4.2. For the 23 with this ion, the mean error was +4.9, with a standard deviation of 3.1. For the 27 with this ligand, the mean error was +2.0, with a standard deviation of 1.7.", "log₁₀ K of binding": {"ωB97M-V": 1.4, "PBE0-D3(BJ)": 1.7, "r²SCAN-D4": 1.5, "LC-ωPBE-D3(BJ)": 1.7, "CCSD(T)": 2.4}, "agreement": "The 5 methods agree in sign, and span 1.0, or 71% of ωB97M-V's value. They share the structures and the model of the water, whose errors aren't in that spread.", "in_another_continuum": {"ωB97M-V in C-PCM": 1.2}}], "free_energy's_parts_kJ_per_mol": {"ωB97M-V energy in a vacuum": -349.1, "ωB97M-V SMD solvation": 342.1, "B3LYP-D4 nuclear motion, with spin and symmetry": -1.1, "total with no outer waters": -8.1, "ωB97M-V change to the model with outer waters": 12.3, "total with 12 outer waters": 4.3}, "species": [{"species": "[Ag(H₂O)₅]⁺", "spin": "singlet", "coordination_number": 5, "shape": "trigonal bipyramidal", "bonds_to_the_centre": [{"donor": "H₂O", "B3LYP-D4_lengths_Å": [2.478, 2.481, 2.489, 2.504, 2.505], "ωB97M-V_bond_orders": [0.09, 0.09, 0.09, 0.09, 0.09]}], "ωB97M-V_charges_e": {"Ag": 0.76, "H₂O, on average": 0.05}, "most_positive_proton": {"on": "O", "ωB97M-V_charge_e": 0.422, "B3LYP-D4_bond_length_Å": 0.97}, "ωB97M-V_levels_eV": {"highest filled": -9.679, "lowest empty": 0.232}, "ωB97M-V_dipole_D": 1.98, "ωB97M-V_SMD_solvation_energy_kJ_per_mol": -294.4, "CCSD_T1_diagnostic": 0.0101, "B3LYP-D4_zero_point_energy_kJ_per_mol": 302.8, "B3LYP-D4_symmetric_stretch_of_the_bonds_to_the_centre_cm⁻¹": 212, "symmetry_number": 6, "searched": {"relaxations by the learned potential": 264, "constitutions ranked by DFT": 9, "forms that DFT began to relax": 9}, "other_forms": [{"form": "[Ag(H₂O)₄]⁺", "spin": "singlet", "shape": "tetrahedral", "donors": {"H₂O": 4}, "free_energy_above_it_with_no_outer_waters_kJ_per_mol": {"ωB97M-V": -2.3, "PBE0-D3(BJ)": -3.1, "r²SCAN-D4": 1.9, "LC-ωPBE-D3(BJ)": -5.5}}, {"form": "[Ag(H₂O)₃]⁺", "spin": "singlet", "shape": "trigonal planar", "donors": {"H₂O": 3}, "free_energy_above_it_with_no_outer_waters_kJ_per_mol": {"ωB97M-V": -5.5, "PBE0-D3(BJ)": -7.2, "r²SCAN-D4": 1.0, "LC-ωPBE-D3(BJ)": -11.2}}, {"form": "[Ag(H₂O)₂]⁺", "spin": "singlet", "shape": "linear", "donors": {"H₂O": 2}, "free_energy_above_it_with_no_outer_waters_kJ_per_mol": {"ωB97M-V": -3.4, "PBE0-D3(BJ)": -7.4, "r²SCAN-D4": 3.2, "LC-ωPBE-D3(BJ)": -12.3}}], "forms_compared_with_outer_waters": {"about": "Each is from its own search, and as DFT left it. Their free energies are by ωB97M-V and the learned potential's vibrations, and are unsure by about 10 kJ/mol. ", "forms": [{"form": "[Ag(H₂O)₄]⁺", "spin": "singlet", "shape": "tetrahedral", "donors": {"H₂O": 4}, "free_energy_kJ_per_mol": 0}, {"form": "[Ag(H₂O)₃]⁺", "spin": "singlet", "shape": "T-shaped", "donors": {"H₂O": 3}, "free_energy_kJ_per_mol": 24}]}, "its_clusters_with_outer_waters": [{"its_form_in_this_cluster": {"form": "[Ag(H₂O)₄]⁺", "spin": "singlet", "shape": "tetrahedral", "donors": {"H₂O": 4}}, "hydrogen_bonds_given_to_the_outer_waters": 8, "hydrogen_bonds_taken_from_them": 4, "ωB97M-V_charge_on_them_e": 0.33, "B3LYP-D4_bonds_to_the_centre_Å": {"H₂O": [2.318, 2.388, 2.488, 2.581]}, "ωB97M-V_chemical_potential_less_that_with_no_outer_waters_kJ_per_mol": -4.4}, {"hydrogen_bonds_given_to_the_outer_waters": 10, "hydrogen_bonds_taken_from_them": 5, "ωB97M-V_charge_on_them_e": 0.33, "B3LYP-D4_bonds_to_the_centre_Å": {"H₂O": [2.447, 2.479, 2.513, 2.534, 2.548]}, "ωB97M-V_chemical_potential_less_that_with_no_outer_waters_kJ_per_mol": -2.5}]}, {"species": "NO₃⁻", "spin": "singlet", "ωB97M-V_most_negative_donor's_charge_e": -0.6, "ωB97M-V_levels_eV": {"highest filled": -9.76, "lowest empty": 1.329}, "ωB97M-V_dipole_D": 0.0, "ωB97M-V_SMD_solvation_energy_kJ_per_mol": -255.6, "CCSD_T1_diagnostic": 0.0188, "B3LYP-D4_zero_point_energy_kJ_per_mol": 36.6, "symmetry_number": 6, "searched": {"relaxations by the learned potential": 132, "constitutions ranked by DFT": 1, "forms that DFT began to relax": 1}, "its_clusters_with_outer_waters": [{"hydrogen_bonds_given_to_the_outer_waters": 0, "hydrogen_bonds_taken_from_them": 5, "ωB97M-V_charge_on_them_e": -0.22, "ωB97M-V_chemical_potential_less_that_with_no_outer_waters_kJ_per_mol": 8.0}, {"hydrogen_bonds_given_to_the_outer_waters": 0, "hydrogen_bonds_taken_from_them": 5, "ωB97M-V_charge_on_them_e": -0.22, "ωB97M-V_chemical_potential_less_that_with_no_outer_waters_kJ_per_mol": 6.3}, {"hydrogen_bonds_given_to_the_outer_waters": 0, "hydrogen_bonds_taken_from_them": 6, "ωB97M-V_charge_on_them_e": -0.24, "ωB97M-V_chemical_potential_less_that_with_no_outer_waters_kJ_per_mol": 8.5}]}, {"species": "[Ag(NO₃)(H₂O)₃]", "spin": "singlet", "coordination_number": 4, "shape": "distorted tetrahedral", "bonds_to_the_centre": [{"donor": "O of NO₃", "B3LYP-D4_lengths_Å": [2.537], "ωB97M-V_bond_orders": [0.07]}, {"donor": "H₂O", "B3LYP-D4_lengths_Å": [2.336, 2.39, 2.412], "ωB97M-V_bond_orders": [0.13, 0.1, 0.1]}], "ωB97M-V_charges_e": {"Ag": 0.77, "NO₃": -0.89, "H₂O, on average": 0.04}, "most_positive_proton": {"on": "O", "ωB97M-V_charge_e": 0.426, "B3LYP-D4_bond_length_Å": 0.971}, "ωB97M-V_levels_eV": {"highest filled": -9.85, "lowest empty": 0.309}, "ωB97M-V_dipole_D": 17.1, "ωB97M-V_SMD_solvation_energy_kJ_per_mol": -146.2, "CCSD_T1_diagnostic": 0.0144, "B3LYP-D4_zero_point_energy_kJ_per_mol": 226.2, "symmetry_number": 3, "searched": {"relaxations by the learned potential": 528, "constitutions ranked by DFT": 23, "forms that DFT began to relax": 13}, "other_forms": [{"form": "[Ag(NO₃)(H₂O)₂]", "spin": "singlet", "shape": "seesaw", "donors": {"O of NO₃": 2, "H₂O": 2}, "free_energy_above_it_with_no_outer_waters_kJ_per_mol": {"ωB97M-V": -9.4, "PBE0-D3(BJ)": -8.4, "r²SCAN-D4": -7.5, "LC-ωPBE-D3(BJ)": -12.0}}, {"form": "[Ag(NO₃)(H₂O)]", "spin": "singlet", "shape": "linear", "donors": {"O of NO₃": 1, "H₂O": 1}, "free_energy_above_it_with_no_outer_waters_kJ_per_mol": {"ωB97M-V": -6.1, "PBE0-D3(BJ)": -8.1, "r²SCAN-D4": -4.7, "LC-ωPBE-D3(BJ)": -12.3}}], "B3LYP-D4_harmonic_wavenumbers_cm⁻¹": "10i 5i 17 26 31 34 36 66 94 126 187 194 231 249 348 361 383 414 436 479 717 739 807 825 1108 1341 1403 1577 1578 1588 3406 3760 3761 3806 3835 3838", "B3LYP-D4_atoms_Å": "Ag 0.000 0.000 0.000; O -0.503 -1.424 -2.038; N -0.820 -1.028 -3.186; O -1.226 0.151 -3.358; O -0.738 -1.801 -4.156; O -0.979 1.770 -1.169; O 2.235 -0.281 0.797; O -0.876 -1.589 1.590; H 2.500 0.472 1.349; H -1.801 -1.804 1.387; H -0.323 2.459 -1.356; H -0.905 -1.201 2.479; H -1.102 1.284 -2.021; H 2.275 -1.047 1.393", "forms_compared_with_outer_waters": {"about": "Each is from its own search, and as DFT left it. Their free energies are by ωB97M-V and the learned potential's vibrations, and are unsure by about 10 kJ/mol. ", "forms": [{"form": "[Ag(NO₃)(H₂O)₃]", "spin": "singlet", "shape": "tetrahedral", "donors": {"O of NO₃": 1, "H₂O": 3}, "free_energy_kJ_per_mol": 0}, {"form": "[Ag(NO₃)(H₂O)₂]", "spin": "singlet", "shape": "T-shaped", "donors": {"O of NO₃": 1, "H₂O": 2}, "free_energy_kJ_per_mol": 22}]}, "its_clusters_with_outer_waters": [{"hydrogen_bonds_given_to_the_outer_waters": 6, "hydrogen_bonds_taken_from_them": 6, "ωB97M-V_charge_on_them_e": 0.09, "B3LYP-D4_bonds_to_the_centre_Å": {"O of NO₃": [2.347], "H₂O": [2.405, 2.448, 2.468]}, "ωB97M-V_chemical_potential_less_that_with_no_outer_waters_kJ_per_mol": -1.6}], "the_first_cluster's_B3LYP-D4_atoms_Å": "Ag 0.000 0.000 0.000; O 0.068 -1.481 -1.819; N -1.012 -1.624 -2.485; O -1.995 -0.919 -2.195; O -1.050 -2.457 -3.396; O -0.412 2.353 -0.277; O 2.050 0.010 1.374; O -1.181 -0.661 2.040; H 1.656 0.457 2.156; H -2.040 -0.173 2.034; H 0.446 2.759 -0.557; H -0.619 -0.161 2.671; H -0.961 2.319 -1.102; H 2.161 -0.946 1.621; O -1.626 1.950 -2.681; H -1.795 0.997 -2.565; H -0.737 2.000 -3.115; O -0.373 -3.299 2.110; H -0.778 -2.405 2.062; H -0.601 -3.749 1.262; O 1.962 3.297 -1.212; H 2.604 2.575 -0.993; H 2.366 4.125 -0.915; O 0.492 1.147 3.364; H 0.658 1.295 4.306; H -0.090 1.886 3.062; O -0.810 -4.667 -0.255; H -1.522 -4.310 -0.807; H 0.021 -4.449 -0.743; O 0.945 2.230 -3.633; H 1.405 1.367 -3.498; H 1.289 2.775 -2.896; O 2.302 -0.108 -2.983; H 1.575 -0.665 -2.647; H 2.737 0.245 -2.174; O 3.409 1.061 -0.695; H 2.996 0.677 0.121; H 4.367 1.047 -0.547; O -1.291 2.871 2.195; H -0.986 2.798 1.252; H -1.391 3.818 2.376; O -3.337 1.027 1.988; H -3.909 1.004 2.770; H -2.728 1.790 2.135; O 2.247 -2.628 1.913; H 2.672 -2.838 2.758; H 1.301 -2.923 2.015; O 1.517 -3.840 -1.492; H 1.706 -4.268 -2.340; H 1.117 -2.976 -1.729"}], "notes_on_the_results": {"doubts": ["[Ag(H₂O)₅]⁺: It has an imaginary wavenumber of 127i cm⁻¹, which was counted as real, so it may not be a minimum."]}, "run_times": ["a search by a learned potential (OrbMol-v2, with a cheap continuum), with single points by B3LYP-D4 in C-PCM water in PySCF, 4 runs (3 to 13 atoms): 18 to 150 s each on 8 vCPUs (AMD EPYC).", "relaxation of the likeliest forms by B3LYP-D4 in C-PCM water, in PySCF, 3 runs (3 to 13 atoms): 17 to 245 s each on 4 vCPUs (AMD EPYC).", "a search by a learned potential (OrbMol-v2, with a cheap continuum), with single points and forces by B3LYP-D4 in C-PCM water in PySCF, 3 runs (11 to 16 atoms): 85 to 237 s each on 8 vCPUs (AMD EPYC, Intel Xeon).", "relaxation of the likeliest forms by B3LYP-D4 in C-PCM water, in PySCF, 5 runs (11 to 16 atoms): 109 to 433 s each on 8 vCPUs (AMD EPYC, Intel Xeon).", "vibrations by B3LYP-D4 in C-PCM water, in PySCF, 7 runs (3 to 13 atoms): 5 to 359 s each on 4 vCPUs (AMD EPYC, Intel Xeon).", "def2-TZVPD single points in PySCF, in four functionals in SMD water, and in ωB97M-V also in C-PCM and a vacuum, 13 runs (3 to 16 atoms): 11 to 291 s each on 4 vCPUs (AMD EPYC, Intel Xeon).", "vibrations by B3LYP-D4 in C-PCM water, in PySCF, 2 runs (14 to 16 atoms): 132 to 158 s each on 16 vCPUs (AMD EPYC, Intel Xeon).", "a search of outer waters by a learned potential (OrbMol-v2, with a cheap continuum), 9 runs (40 to 52 atoms): 620 to 992 s each on 32 vCPUs (AMD EPYC).", "relaxation with outer waters by B3LYP-D4 in C-PCM water, in PySCF, 9 runs (40 to 52 atoms): 320 to 1,081 s each on 16 vCPUs (AMD EPYC, Intel Xeon).", "def2-TZVPD single points in PySCF, in three functionals in SMD water, 6 runs (46 to 52 atoms): 553 to 938 s each on 16 vCPUs (AMD EPYC, Intel Xeon).", "vibrations with outer waters by B3LYP-D4 in C-PCM water, in PySCF, 9 runs (40 to 52 atoms): 1,091 to 1,834 s each on 32 vCPUs (AMD EPYC, Intel Xeon).", "def2-TZVPD single points in PySCF, in three functionals in SMD water, 3 runs (40 atoms): 1,095 to 1,129 s each on 8 vCPUs (Intel Xeon)."]}